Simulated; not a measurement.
{"formula": "CdO", "space_group": "F-43m", "property": "band gap under pressure", "method": {"name": "r²SCAN, from cells of slightly less and more volume with the shape and atoms relaxed, at 0 K", "program": "dft", "known_error": "In our tests of r²SCAN on nine mostly stiff crystals without moments, the gap's dE/d ln V was on average 1.0 eV from the measured one and its dE/dP 7 meV per GPa, though a soft crystal's error per GPa can be many times that."}, "notes": ["The remaining notes are on the crystal's structure and ground state.", "The gap of an oxide of Zn, Cd, In or tetravalent Sn in r²SCAN is often half the real one."], "caution": "Some of these results are doubtful; see the notes after them.", "structure": {"cell": {"a": 5.072}, "sites": [["Cd", "4a", 0, 0, 0], ["O", "4c", 0.25, 0.25, 0.25]], "relaxed_in": "r²SCAN", "starting_structure": "a calculated one from the Open Quantum Materials Database"}, "values": {"gap_slope_with_pressure_meV_per_GPa": -2.4, "gap_slope_with_log_volume_eV": 0.26, "least_direct_gap_slope_with_log_volume_eV": 0.26, "hydrostatic_bulk_modulus_GPa": 108}, "measured": ["Measured on CdO (Fm-3m): bulk modulus 140 GPa.", "Measured on CdO (monteponite, Fm-3m): bulk modulus 148 GPa (298 K, isothermal, K' fixed at 4)."], "ground_state": {"method": "r²SCAN", "program": "dft", "energy_above_hull_meV_per_atom": 93, "band_gap_eV": 0.06, "magnetic_order": "none"}, "notes_on_the_results": {"notes": ["With 1% less and more volume (steps of 0.01 in ln V), and the shape and atoms relaxed, the pressure changes by +1.10 and −1.06 GPa, which is a bulk modulus of 108 GPa.", "The r²SCAN gap changes by −3 meV when squeezed and by +2 meV when stretched, so dE/d ln V is 0.26 eV and dE/dP is −2.4 meV per GPa.", "The gap stays direct, so the least direct gap has nearly the same slope.", "A slope of under 1 eV in the volume is within the method's error, so even its sign is unsure.", "The remaining notes are on the crystal's structure and ground state.", "The crystal lies 93 meV per atom above another structure of this formula, a measured one (COD 9006671) in space group Fm-3m."]}, "run_times": {"this_property": ["r²SCAN relaxation in a fixed cell, 3 runs (2 atoms, 19×19×19 k-mesh, 1 step): 8 to 12 s each on 4 vCPUs (AMD EPYC), summing to 31 s.", "r²SCAN single point with band energies, 2 runs (2 atoms, 11×11×11 k-mesh, bands at 199 k-points): 8 s each on 4 vCPUs (AMD EPYC).", "Together these used 3.1 vCPU-minutes."]}}